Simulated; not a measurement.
{"film": "amorphous Ga₂O₃", "defect": "an oxygen vacancy", "method": "Plane-wave PAW DFT in VASP 6.6.1, with the potentials In_d, Ga_d_GW, Zn, O and H, at 450 eV, in a periodic amorphous cell of about 72 metal atoms, made self-consistent at the one k-point (¼, ¼, ¼). Each run begins with a rough one in PBEsol, which in a charged cell gives a BRMIX warning, as it starts from neutral atoms. Every run is a single point at a structure that r²SCAN relaxed in our DFT code, in a cell that a learned potential had quenched. A defect's structure is a minimum from a search about one site. It needn't be the lowest there, nor its charge the stable one. The cell has one defect for about 100 O, and a uniform background cancels any charge. Its O are matched to the perfect film's by the least movement, which also names any vacant site, and a distance from the defect is from the nearest of that site and its H. r²SCAN and LAK are meta-GGAs, and HSE06 is a screened hybrid. A hyperfine coupling, as ESR or ENDOR sees it, is between the cell's one unpaired electron and a nucleus, with the atoms at rest, scalar relativity and no spin–orbit coupling. It has an isotropic (Fermi contact) part and a dipolar one, and its principal values include both. The core's polarisation is included for O, and left out for the metals. The nuclear g-factors are 5.586 for ¹H, −0.758 for ¹⁷O, 1.231 for ¹¹⁵In, 1.344 for ⁶⁹Ga and 0.350 for ⁶⁷Zn, from PySCF's table. An atom's spin is that within its own sphere, so the atoms' spins add up to less than one, and H's small sphere holds only about 37% of a neutral H atom's. The spread is the share of the atoms over which the spin lies, by the participation ratio of their spins' sizes. The pattern's standard deviation is that in field of all the ESR lines together, resolved splittings included, from the couplings of all the cell's In, Ga and H, taken as those isotopes, over all directions, at a g of 2 and in a much greater field. It isn't one line's width, and where one nucleus gives most of it, ESR may see separate lines. In, Ga and Zn count as bonded to O within 2.65, 2.35 and 2.5 Å, and to H within 2.45, 2.2 and 2.25, and H to O within 1.3.", "film's_making": "The film is modelled by 8 cubic, periodic and stoichiometric cells of 180 atoms, with no surface and no hydrogen of their own. A learned potential cooled each from a melt, at 10 K/ps from 1,900 to 700 K, at no pressure. r²SCAN relaxed the cells to zero pressure, though a cube keeps a shear stress of about 1 GPa, and aged them: it put a vacancy (neutral, and +2) or a proton at each O, or a hydride beside each metal atom, relaxed, undid that and relaxed again, and kept any form that was over 0.04 eV lower with no O–O or metal–metal bond. A wider search can still find lower ones. A sputtered or ALD film isn't made so, and its structure may differ.", "known_errors": "Such a form is almost never the stable one, and many sites have none. Of about 2,100, 99% lay over the mean of the two neighbouring charges in HSE06, and a neutral H atom by 1.7 to 3.2 eV. In eight small radicals in r²SCAN, each element's largest principal values were on average within 3% of those of PySCF with all electrons. In another, whose spin lies in a p orbital of O, r²SCAN's isotropic part there was 50% too large, and HSE06's 4%. At a Zn with spin in its d shell, the core's term that is left out can exceed the isotropic coupling. In six defects' cells in r²SCAN, four k-points moved the largest isotropic coupling by at most 3%, though in three the gap closed, so a larger cell, which wasn't tried, might not hold the electron so. LAK's and HSE06's values are at r²SCAN's structure, and would differ at their own. No second code has repeated a film.", "lab_check": "Against the largest principal values at ten nuclei, of interstitial Zn in ZnSe, H in CaF₂, muonium in MgO and the radicals ZnH, GaO and InO, HSE06's median miss was 5%, with eight within 30%, which passes our bars of 15% and three quarters. r²SCAN's was 5%, and LAK's 6%. But the only Ga and In among them, in GaO and InO, were 46 and 68% too small in HSE06, 30 and 44% in r²SCAN, and 10 and 12% in LAK. We found no measured coupling of a vacancy, or in a film.", "series": "Hyperfine couplings: oxygen vacancies in amorphous Ga₂O₃", "cell": {"name": "cell 7, site 131", "atoms_with_no_defect": "Ga72 O108", "side_Å": 12.8, "film's_density_g/cm³": 5.26}, "charge": "+1", "metals_about_the_vacant_site_in_the_perfect_film": "Ga3", "atoms_within_4_Å_of_the_defect_or_described_below,_by_their_numbers_in_this_cell,_xyz_in_Å": "the vacant site: 0.00 0.00 0.00; Ga 19: -1.43 -0.24 0.66; O 159: 0.15 -2.19 -0.32; O 158: -2.16 -0.28 -1.18; O 77: 1.46 2.00 -1.16; O 80: 0.01 0.37 2.79; Ga 4: 1.37 -1.87 -1.62; Ga 39: 1.38 2.42 0.66; O 128: -1.35 -1.70 1.92; O 112: 2.43 1.08 1.43; O 132: -0.25 2.76 1.33; O 89: 1.23 -0.48 -2.80; Ga 25: 0.16 -2.75 1.55; O 106: 1.84 -1.73 1.95; Ga 37: 1.80 -0.04 2.74; Ga 34: -2.46 1.47 -1.68; O 149: -1.34 2.83 -1.23; O 133: 3.04 -1.57 -0.81; O 122: -3.27 0.01 1.30; Ga 11: 0.26 3.04 -2.29; Ga 23: -1.63 -0.64 3.46; Ga 43: -0.83 -3.64 -1.10; Ga 9: -0.21 -0.04 -3.89; Ga 70: -3.48 -1.55 -1.55; Ga 42: -4.60 -1.33 1.39", "electrons": "one more than O²⁻, OH⁻, H⁻ and H₂ need", "spin's_spread": {"r²SCAN": 0.018, "LAK": 0.019, "HSE06": 0.016}, "atom_with_the_most_spin_in_its_sphere": {"r²SCAN": "Ga 19", "LAK": "Ga 19", "HSE06": "Ga 19"}, "nuclei,_which_are_any_H_and_the_atoms_with_the_most_spin_or_contact_density": [{"nucleus": "⁶⁹Ga of atom 19", "neighbours": "O at 1.93, 1.97 and 1.98 Å; nearest metal Ga at 2.84 Å", "from_the_defect_Å": 1.6, "in_the_perfect_film": "O at 1.90, 1.92, 1.93, 1.95 and 2.00 Å; nearest metal Ga at 2.94 Å", "moved_from_there_Å": 0.67, "spin_in_s,_p_and_d": {"r²SCAN": "0.260 0.110 -0.001", "LAK": "0.267 0.106 -0.003", "HSE06": "0.273 0.108 0.003"}, "isotropic_coupling_MHz": {"r²SCAN": 5207, "LAK": 5475, "HSE06": 5423}, "principal_values_MHz": {"r²SCAN": [5143, 5145, 5333], "LAK": [5406, 5410, 5611], "HSE06": [5357, 5360, 5552]}}, {"nucleus": "¹⁷O of atom 158", "neighbours_(and_how_many_O_each_metal_has)": "Ga at 1.85 Å (4 O), Ga at 1.87 Å (4 O), Ga at 1.98 Å (3 O)", "from_the_defect_Å": 2.47, "in_the_perfect_film": "Ga at 1.80 Å (4 O), Ga at 1.92 Å (5 O), Ga at 1.95 Å (5 O)", "moved_from_there_Å": 0.21, "spin_in_s,_p_and_d": {"r²SCAN": "0.015 0.058 0.000", "LAK": "0.014 0.063 0.000", "HSE06": "0.015 0.057 0.000"}, "isotropic_coupling_MHz": {"r²SCAN": -139, "LAK": -137, "HSE06": -141}, "principal_values_MHz": {"r²SCAN": [-127, -127, -163], "LAK": [-125, -125, -160], "HSE06": [-129, -129, -166]}}, {"nucleus": "¹⁷O of atom 128", "neighbours_(and_how_many_O_each_metal_has)": "Ga at 1.87 Å (5 O), Ga at 1.89 Å (5 O), Ga at 1.93 Å (3 O)", "from_the_defect_Å": 2.9, "in_the_perfect_film": "Ga at 1.87 Å (5 O), Ga at 1.87 Å (5 O), Ga at 1.93 Å (5 O)", "moved_from_there_Å": 0.19, "spin_in_s,_p_and_d": {"r²SCAN": "0.004 0.051 0.000", "LAK": "0.004 0.052 0.000", "HSE06": "0.005 0.053 0.000"}, "isotropic_coupling_MHz": {"r²SCAN": -38.7, "LAK": -39.7, "HSE06": -40.7}, "principal_values_MHz": {"r²SCAN": [-27.9, -28.2, -60.1], "LAK": [-29.3, -29.7, -60.2], "HSE06": [-29.4, -29.6, -63.0]}}, {"nucleus": "⁶⁹Ga of atom 70", "neighbours": "O at 1.80, 1.84, 1.87 and 1.88 Å; nearest metal Ga at 3.13 Å", "from_the_defect_Å": 4.11, "in_the_perfect_film": "O at 1.84, 1.90, 1.92, 1.97 and 1.98 Å; nearest metal Ga at 2.94 Å", "moved_from_there_Å": 0.29, "spin_in_s,_p_and_d": {"r²SCAN": "0.007 0.006 0.001", "LAK": "0.007 0.006 0.001", "HSE06": "0.006 0.006 0.001"}, "isotropic_coupling_MHz": {"r²SCAN": 143, "LAK": 129, "HSE06": 122}, "principal_values_MHz": {"r²SCAN": [139, 139, 152], "LAK": [124, 125, 138], "HSE06": [117, 118, 130]}}, {"nucleus": "⁶⁹Ga of atom 42", "neighbours": "O at 1.85, 1.88, 1.89, 1.92 and 2.22 Å; nearest metal Ga at 2.80 Å", "from_the_defect_Å": 4.99, "in_the_perfect_film": "O at 1.89, 1.91, 1.91, 1.92 and 2.06 Å; nearest metal Ga at 2.77 Å", "moved_from_there_Å": 0.18, "spin_in_s,_p_and_d": {"r²SCAN": "0.004 0.003 0.001", "LAK": "0.004 0.003 0.001", "HSE06": "0.004 0.003 0.001"}, "isotropic_coupling_MHz": {"r²SCAN": 79.1, "LAK": 73.0, "HSE06": 69.1}, "principal_values_MHz": {"r²SCAN": [76.8, 77.1, 83.4], "LAK": [70.5, 70.8, 77.9], "HSE06": [66.8, 67.0, 73.5]}}, {"nucleus": "⁶⁹Ga of atom 43", "neighbours": "O at 1.86, 1.91, 1.92, 1.92 and 2.09 Å; nearest metal Ga at 2.85 Å", "from_the_defect_Å": 3.89, "in_the_perfect_film": "O at 1.85, 1.89, 1.93, 1.96 and 2.10 Å; nearest metal Ga at 2.77 Å", "moved_from_there_Å": 0.19, "spin_in_s,_p_and_d": {"r²SCAN": "0.001 0.000 0.000", "LAK": "0.001 0.000 0.001", "HSE06": "0.001 0.000 0.000"}, "isotropic_coupling_MHz": {"r²SCAN": 29.8, "LAK": 26.8, "HSE06": 23.8}, "principal_values_MHz": {"r²SCAN": [29.1, 29.6, 30.6], "LAK": [26.0, 26.5, 27.9], "HSE06": [23.2, 23.7, 24.6]}}], "ESR_pattern's_standard_deviation_mT": {"whole": {"r²SCAN": 208.1, "LAK": 218.8, "HSE06": 216.7}, "without_the_nucleus_that_adds_most": {"r²SCAN": 7.0, "LAK": 6.3, "HSE06": 5.9}}, "run_times": ["r²SCAN single point with spin, and hyperfine couplings, in VASP (179 atoms): 1,776 s on 16 vCPUs (AMD EPYC).", "LAK single point with spin, and hyperfine couplings, in VASP (179 atoms): 1,621 s on 16 vCPUs (Intel Xeon).", "HSE06 single point with spin, and hyperfine couplings, in VASP (179 atoms): 3,878 s on 32 vCPUs (AMD EPYC)."]}